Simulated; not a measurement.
{"formula": "Ti6Pd5Pt", "space_group": "Immm", "property": "magnetic moments under pressure", "method": {"name": "r²SCAN, from cells of slightly less and more volume with the shape and atoms relaxed, at 0 K", "program": "dft", "known_error": "In our tests of r²SCAN on three strongly magnetic metals, the net moment's fall with pressure was within 12% of the measured one in two of them, but three times too small in YFe₂, and in 29 crystals whose d ln m/d ln V was 1 or more, another meta-GGA found no magnetic order in half, and typically differed by a factor of two in the rest."}, "notes": ["The values leave out spin–orbit coupling.", "The remaining notes are on the crystal's structure and ground state.", "r²SCAN can give a metal moments that are too large, or that the real one lacks, and can choose the wrong order."], "values": {"log_moment_slope_with_log_volume": 0.91, "hydrostatic_bulk_modulus_GPa": 171}, "structure": {"cell": {"a": 4.007, "b": 7.686, "c": 12.022}, "sites": [["Ti", "4g", 0, 0.2528, 0], ["Ti", "8l", 0, 0.2489, 0.3339], ["Pd", "2b", 0, 0.5, 0.5], ["Pd", "4i", 0, 0, 0.1659], ["Pd", "4j", 0.5, 0, 0.3318], ["Pt", "2c", 0.5, 0.5, 0]], "relaxed_in": "r²SCAN", "starting_structure": "a calculated one from the Alexandria database"}, "ground_state": {"method": "r²SCAN", "program": "dft", "energy_above_hull_meV_per_atom": 26, "magnetic_order": "antiferromagnetic"}, "notes_on_the_results": {"notes": ["With 2% less and more volume (steps of 0.02 in ln V), and the shape and atoms relaxed, in the same magnetic order, the pressure changes by +3.58 and −3.25 GPa, which is a bulk modulus of 171 GPa. Each 1% of volume changes a by 0.38%, b by 0.25% and c by 0.37%.", "The integral of the spin density's size, which is 0.41 μB per atom, changes by −1.74% when squeezed and by +1.90% when stretched, so d ln m/d ln V is 0.91."]}, "run_times": {"this_property": ["r²SCAN relaxation in a fixed cell, 8 runs (24 atoms, 240 k-points, spin-polarised): from 1.9 min (2 steps) to 4.3 min (3 steps) on 16 vCPUs (Intel Xeon), summing to 22 min."]}}